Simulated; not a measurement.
{"formula": "CdSe", "space_group": "F-43m", "property": "the elastic constants, and the bulk, shear and Young's moduli", "method": {"name": "small strains, starting from the crystal as relaxed in vdW-DF3-opt2", "program": "VASP 6.6.1", "run_in": "vdW-DF3-opt2", "as_run": ["VASP strained the relaxed crystal, in vdW-DF3-opt2."], "in_general": "The cell is strained slightly along each independent direction, its atoms are relaxed, and the elastic constants are read from the stresses, in the ground state's own method and magnetic order. The moduli are Hill's means for a dense polycrystal at 0 K. They say how a perfect crystal gives at first, and nothing of when it yields or breaks. Our DFT code, VASP or ABINIT gives the forces and stresses, and our own scripts fit the constants to them. Outside our DFT code they also relax the atoms, and they correct VASP's stress for its cutoff."}, "notes": ["VASP strained the relaxed crystal, in vdW-DF3-opt2."], "structure": {"cell": {"a": 6.132}, "sites": [["Cd", "4a", 0, 0, 0], ["Se", "4c", 0.25, 0.25, 0.25]], "relaxed_in": "vdW-DF3-opt2", "starting_structure": "a calculated one from the Materials Project"}, "values": {"bulk_modulus_in_GPa": 49, "shear_modulus_in_GPa": 14, "Young's_modulus_in_GPa": 39}, "notes_on_the_results": {"notes": ["Elastic constants in GPa (atoms relaxed under strains of about 1%): C₁₁ = 59.4, C₁₂ = 43.8, C₄₄ = 20.9.", "A polycrystal, by Hill's mean: bulk modulus 49.0 GPa, shear modulus 14.1 GPa, Young's modulus 38.6 GPa, Poisson's ratio 0.37."]}, "run_times": {"this_calculation": ["The learned potential PET-OMat, finite-difference Hessian to precondition DFT's relaxation, 2 runs (2 atoms): 8 to 9 s each on 4 vCPUs (Intel Xeon).", "VASP, vdW-DF3-opt2 relaxation in a fixed cell for the elastic constants, 2 runs (2 atoms, 19×19×19 k-mesh): 3.3 min (2 steps) and 3.9 min (3 steps) on 16 vCPUs.", "Together these used 1.9 vCPU-hours."]}}